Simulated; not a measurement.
{"formula": "Cu3GeS4", "space_group": "I-42m", "property": "optical response and colour of a metal", "method": {"name": "r²SCAN", "program": "dft", "known_error": "In our tests on 21 metals, its reflectance near 633 nm missed the measured one by 4 percentage points in the median, but by 19 to 28 in copper, TiN and AuAl₂, and in an earlier test by 38 in VN."}, "notes": ["The spectrum is that of independent particles, without local fields or spin–orbit coupling. The free electrons' damping isn't calculated, but taken as 0.1 eV. The transitions between bands are smeared by 0.1 eV, and their lifetimes, which would smooth peaks and dips, are left out.", "A reflectance is a flat surface's at normal incidence, and the colour is that of its mirror reflection in daylight. They and ε are means over polarisations. The film is free-standing and has that mean ε, and the sunlight is AM1.5G. The sphere is far smaller than the wavelength, and a value for a range is a mean over photon energy. The dip is the lowest clear local minimum from 390 to 750 nm, and its place is only rough.", "r²SCAN puts the filled d bands of Cu too high, so any transitions from them begin too low, in a true metal by some tenths of an eV.", "The lowest plasmon is taken as the first energy at which ε₁ rises through zero with an ε₂ under 2, or under 5 if that zero is sharp. The strongest peak of energy loss can lie far higher."], "structure": {"cell": {"a": 5.23, "c": 10.506}, "sites": [["Cu", "2a", 0, 0, 0], ["Cu", "4d", 0, 0.5, 0.25], ["Ge", "2b", 0, 0, 0.5], ["S", "8i", 0.2482, 0.2482, 0.3747]], "relaxed_in": "r²SCAN", "starting_structure": "a calculated one from the Alexandria database"}, "values": {"unscreened_plasma_energy_of_free_electrons_eV": 2.92, "polarisation_of_plasmon_and_onset": "none, as they are those of the mean ε", "lowest_plasmon_eV": 1.3, "interband_onset_eV": null, "width_of_clear_window_above_plasmon_eV": 0.65, "reflectance_percent": {"450 nm": 19, "550 nm": 24, "633 nm": 19, "650 nm": 18}, "permittivity_at_633_nm": {"ε1": 6.4, "ε2": 1.2}, "dip_in_reflectance": {"wavelength_nm": 460, "reflectance_percent": 18}, "interband_ε2": {"0.5 eV": 16, "0.75 eV": 4.5, "1 eV": 2.3, "1.25 eV": 1.1, "1.5 eV": 0.77, "2 eV": 1.3, "3 eV": 2.5, "5 eV": 7.2}, "colour_CIELAB": {"L*": 55, "a*": -7, "b*": 6, "C*": 9}, "sunlight_absorbed_by_an_opaque_piece_percent": 69, "daylight_through_a_10_nm_film_percent": 67, "width_of_hyperbolic_range_eV": 0.0, "absorption_of_a_small_sphere_in_water_um2_per_um3": {"400 to 700 nm": 7.1, "700 to 1350 nm": 16}, "mean_interband_ε2_from_800_to_2500_nm": 3.5}, "ground_state": {"method": "r²SCAN", "program": "dft", "energy_above_hull_meV_per_atom": 0, "magnetic_order": "none"}, "notes_on_the_results": {"notes": ["With the transitions between bands, the lowest plasmon lies at 1.30 eV, where the mean ε₁ rises through zero and ε₂, with the free electrons' part, is 1.3. By axis, the lowest plasmons are: 1.32 eV across c and 1.26 eV along c.", "Up to 8 eV, the mean ε₂ of the transitions between bands has local peaks of 4.4 at 2.4 eV, 8.1 at 4.5 eV and 7.7 at 6.1 eV. It is already over 1 at 0.3 eV, the lowest energy that is looked at, so no onset is given. But it falls under 1 higher up. Counting only energies below 5 eV, it stays there longest from 1.27 eV, and that stretch ends at 1.94 eV. It stays under 1 from the plasmon up to 1.94 eV, which is a clear window of 0.65 eV.", "At 633 nm, depending on the polarisation, it reflects 18% across c and 21% along c, a contrast of 3 points.", "Between 0.5 and 5 eV, a small sphere of it in water absorbs with its most prominent peak at 1.11 eV, where its cross-section for each volume is 47 μm² per μm³ and ε is −3.2 + 2.4i for the polarisation that absorbs most. The sphere's plasmon needs ε₁ near −3.5 and a small ε₂.", "From 1.26 eV to 1.31 eV, ε₁ is negative for one polarisation and positive for another. But to count as hyperbolic it has to be larger in size than ε₂ in both, and no such range is 0.05 eV wide. Within that stretch it comes nearest at 1.29 eV, where ε is −0.41 + 1.3i across c and 0.45 + 1.3i along c."]}, "run_times": {"this_property": ["r²SCAN single point with independent-particle optics (8 atoms, 400 k-points, 200-point k-mesh for the optics, 91 bands, k·p interpolation between the k-points): 48 s on 4 vCPUs (AMD EPYC)."]}}